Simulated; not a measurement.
{"formula": "CdZn4Se5", "space_group": "P3m1", "property": "relaxed structure and formation energy", "method": {"name": "r²SCAN", "program": "dft", "known_error": "On compounds other than oxides and halides in our tests, it missed measured formation enthalpies by 0.06 eV per atom and volumes by 1.6% on average. Its competing phases and elements may have used one too. Put on one zero, their energies agreed within 0.13 meV per atom in nine of ten, but about one magnetic run in fifty ended in another state."}, "notes": ["A learned potential took the relaxation's first steps, and DFT finished it. No distortion of lower symmetry was looked for, except any that an order of spins or orbitals brings, so the crystal may be unstable against one.", "The hull is built from a list of measured and predicted phases of these elements, in the same method. Most of those were relaxed by a learned potential and then loosely by DFT, which in a few left the potential's cell as it was.", "A label such as Cd1 counts that element's sites, in the structure's order.", "The formation energy is relative to hcp Cd, hcp Zn and trigonal Se.", "The gap in r²SCAN is typically 20 to 30% too narrow, by our tests."], "structure": {"cell": {"a": 4.056, "c": 33.552}, "sites": [["Cd", "1a", 0, 0, 0], ["Cd", "1a", 0, 0, 0.2086], ["Zn", "1a", 0, 0, 0.4083], ["Zn", "1a", 0, 0, 0.6026], ["Zn", "1a", 0, 0, 0.7969], ["Zn", "1b", "1/3", "2/3", 0.1024], ["Zn", "1b", "1/3", "2/3", 0.3112], ["Zn", "1b", "1/3", "2/3", 0.5055], ["Zn", "1b", "1/3", "2/3", 0.6997], ["Zn", "1b", "1/3", "2/3", 0.8938], ["Se", "1a", 0, 0, 0.0787], ["Se", "1a", 0, 0, 0.2872], ["Se", "1a", 0, 0, 0.4816], ["Se", "1a", 0, 0, 0.6758], ["Se", "1a", 0, 0, 0.8701], ["Se", "1b", "1/3", "2/3", 0.1753], ["Se", "1b", "1/3", "2/3", 0.3844], ["Se", "1b", "1/3", "2/3", 0.5787], ["Se", "1b", "1/3", "2/3", 0.773], ["Se", "1b", "1/3", "2/3", 0.9667]], "relaxed_in": "r²SCAN", "before_relaxation": {"source": "a calculated one from the Alexandria database", "space_group": "P3m1", "cell": {"a": 4.108, "c": 33.914}, "sites": [["Cd", "1a", 0, 0, 0], ["Cd", "1a", 0, 0, 0.2083], ["Zn", "1a", 0, 0, 0.408], ["Zn", "1a", 0, 0, 0.6025], ["Zn", "1a", 0, 0, 0.797], ["Zn", "1b", "1/3", "2/3", 0.1024], ["Zn", "1b", "1/3", "2/3", 0.3108], ["Zn", "1b", "1/3", "2/3", 0.5052], ["Zn", "1b", "1/3", "2/3", 0.6997], ["Zn", "1b", "1/3", "2/3", 0.894], ["Se", "1a", 0, 0, 0.0787], ["Se", "1a", 0, 0, 0.287], ["Se", "1a", 0, 0, 0.4814], ["Se", "1a", 0, 0, 0.6759], ["Se", "1a", 0, 0, 0.8704], ["Se", "1b", "1/3", "2/3", 0.1754], ["Se", "1b", "1/3", "2/3", 0.3842], ["Se", "1b", "1/3", "2/3", 0.5786], ["Se", "1b", "1/3", "2/3", 0.7731], ["Se", "1b", "1/3", "2/3", 0.9671]]}}, "values": {"formation_energy_eV_per_atom": -0.813, "energy_above_hull_meV_per_atom": 20, "cohesive_energy_eV_per_atom": 2.77, "band_gap_eV": 1.35, "gap_is_direct": true, "least_direct_gap_eV": 1.35, "density_g_per_cm3": 5.34, "volume_Å3_per_atom": 23.9, "magnetic_order": "none", "dimensions_of_bonding": 3, "is_polar": true, "nearest_neighbours_Å": {"Zn–Se": 2.45, "Cd–Se": 2.59}, "neighbours": {"Cd1 and Cd2": "4 Se at 2.59 to 2.64 Å [CdSe₄ tetrahedron, angles 103 to 116°]", "Zn1, Zn2, Zn3, Zn4, Zn5, Zn6, Zn7 and Zn8": "4 Se at 2.45 to 2.48 Å [ZnSe₄ tetrahedron]", "Se1 and Se2": "3 Zn at 2.47 to 2.48 Å and 1 Cd at 2.64 Å", "Se3, Se4, Se5, Se7, Se8 and Se9": "4 Zn at 2.46 to 2.48 Å", "Se6 and Se10": "1 Zn at 2.45 Å and 3 Cd at 2.59 Å"}, "lowest_mixture_of_other_formulas": [{"formula": "ZnSe", "space_group": "F-43m", "share_of_atoms": 0.8, "formation_energy_eV_per_atom": -0.851, "structure_is_from": "the Materials Project"}, {"formula": "CdSe", "space_group": "P6_3mc", "share_of_atoms": 0.2, "formation_energy_eV_per_atom": -0.765, "structure_is_from": "the Materials Project"}], "energy_above_that_mixture_meV_per_atom": 20}, "measured": ["Measured on Cd0.2Zn0.8Se (alloy, zincblende, F-43m): band gap 2.37 eV (film, 300 K, spectroscopic ellipsometry)."], "notes_on_the_results": {"notes": ["Through its 4 Se, each Cd shares corners with 6 Cd (Cd–Se–Cd 103°) and 6 Zn. Through its 4 Se, each Zn shares corners with 0 to 6 Cd and 6 to 12 Zn (Zn–Se–Zn 109 to 110°).", "Another structure of this formula, one from the Materials Project in space group I-4m2, lies 11 meV per atom below the crystal. That structure has a formation energy of −0.825 eV per atom and 23.9 Å³ per atom, and is listed with 10 atoms in its primitive cell. On its own mesh of k-points, that structure's gap is 1.6 eV in r²SCAN.", "No moments survive from a start with parallel spins.", "The band gap is direct, at Γ."]}, "run_times": {"relaxation_and_ground_state": ["The learned potential PET-MAD, first guess at the structure, which DFT may not use (20 atoms): 17 s on 4 vCPUs (AMD EPYC).", "r²SCAN single point (20 atoms, 36 k-points, spin-polarised): 45 s on 4 vCPUs (AMD EPYC).", "r²SCAN single point (20 atoms, 144 k-points): 18 s on 16 vCPUs (AMD EPYC).", "r²SCAN relaxation (20 atoms, 36 k-points, 4 steps): 14 s on 16 vCPUs (AMD EPYC).", "r²SCAN single point with band energies (20 atoms, 36 k-points, bands at 26 k-points): 19 s on 16 vCPUs (AMD EPYC).", "r²SCAN single point with band energies (20 atoms, 36 k-points, bands at 6 k-points): 26 s on 4 vCPUs (AMD EPYC).", "Together these used 19 vCPU-minutes."]}}